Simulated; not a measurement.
{"what": "the Al 2p and N 1s XPS lines at a defect", "defect": "a dangling bond on Al, backed by three N", "place": "0.7 Å into the Al₀.₂₅Ga₀.₇₅N from interface 1, the metal face, (0001), of Al₀.₂₅Ga₀.₇₅N under Si₃N₄", "stack": "Si₃N₄ on the polar faces of Al₀.₂₅Ga₀.₇₅N", "series": ["XPS lines: the dangling bonds of one stack, in a stack of Si₃N₄ on the polar faces of Al₀.₂₅Ga₀.₇₅N"], "model": "The clean cell has 292 atoms and is 11.5 × 11.5 Å in the plane. It repeats 12 Å of Al₀.₂₅Ga₀.₇₅N and 11 Å of amorphous Si₃N₄, with no vacuum. In the plane the Al₀.₂₅Ga₀.₇₅N has r²SCAN's lattice constant of GaN (a = 3.184 Å). About a quarter of each plane's cations are Al, at random, but its band edges are an ordered alloy's. The film is one small network of about 3.0 g/cm³, which stands in for the glass. 10% of its atoms are H, which its band edges and permittivity leave out. Interface 1 has ten Ga–N and three Al–N bonds to the film. Interface 2 has seven N–Si bonds to the film, with three threefold N atoms left unbonded to it. Both faces' bonding was chosen by counting electrons, to fill every bond and to offset the crystal's polarisation. In r²SCAN the highest filled level, which lies mostly on N in the film, is 0.5 eV over the channel's valence edge. The cell has one twofold N atom, five fourfold N atoms and one fivefold Si atom. The cell has the bonds of a model of Si₃N₄ on the polar faces of GaN. That is one of 48 networks that were annealed by switching bonds under a model of springs, with 21 H atoms on chosen sorts of site. The learned potential PET-MAD relaxed the lowest, and r²SCAN chose among eight for a low energy, a clean gap, a small field in the channel and a usual density. The cell was aged until 47 anneals and pushes with PET-MAD proposed nothing that r²SCAN put 0.01 eV lower. r²SCAN then relaxed its atoms and its period. A real interface has many local structures, and this is only one.", "method": "XPS binding energies by ΔSCF in VASP 6.6.1, with plane waves to 420 eV and PAW potentials, in the screened hybrid HSE06, the meta-GGA r²SCAN and the GGA PBEsol, each self-consistent. A binding energy is the total energy with one core electron taken from one atom, less the ground state's, with the atoms held. The valence electrons relax about the hole. The hole is spherical and has no spin, and the other core electrons are frozen, so there are no multiplets, spin–orbit splittings, satellites or widths. The structures were relaxed beforehand in our DFT code's HSE06. The runs have the one k-point (¼, ¼, ¼). The electron leaves the cell, and the hole's periodic images are removed by this study's own solution of Komsa and Pasquarello's model, with the layers' calculated optical permittivities. That leaves a lone hole at its nearest interface, with the thick layer on each side going on for ever, and with any layer of under 8.5 Å between them as it is. No layer has free carriers. The defect has the lowest form that a search found near its site, from starts that were built by rule or proposed by learned potentials. It's named as it was built, and its bonds show what it became. Only a few of the added and near atoms have a hole. Most near ones were picked for a bond to an added atom or for the largest change of their potential in our DFT code, so they aren't typical. Each charge has the spin that a search for lower electronic states found in our DFT code, and keeps it with the hole. Of the charges that stayed at the defect, those given are up to three that HSE06 has lowest as the Fermi level crosses the gap of Al₀.₂₅Ga₀.₇₅N, with the one at its top, and the neutral one of a bare O vacancy. None under −4 was tried, and those over +4 only for some impurities and added protons. The defect's own images are removed by that model too, with static permittivities, and its cell is lined up with the clean stack at the far atoms. The PAW files are Al_GW, Ga_d, H, N and Si_GW. VASP's warning from BRMIX comes once, as a charged cell's run starts from neutral atoms' densities, and is harmless there. Where mixing didn't settle, a run went on by direct minimisation, and any error from FEXCP is that first try's.", "known_errors": "Against measurements, this study's HSE06 values (r²SCAN's at metals) were off on average by 0.32 eV (28.4%) in 55 shifts of atoms at interfaces or defects (with the right sign in 50 of the 51 of 0.3 eV or more), 0.33 eV (12.1%) in 16 shifts between layers (with the right sign in 16 of the 16 of 0.3 eV or more) and 0.42 eV (42% of a typical shift of 1 eV) in 38 lines counted from another element's or from a metal's Fermi level. Our marks are 25% with nine right signs in ten for each of the first two groups, and 0.5 eV for the third. By those, the first misses. Without GeO₂'s values, whose miss led us to change Ge's PAW file, the first group was 0.29 eV (26.6%) off, and the first misses. 49 more measured values have no calculated one. A measured peak's assignment to a bonding is itself often inferred, and some were measured on another shell, as Ga's and Ge's 3d. As a test of the frozen core, HSE06's shifts between gas molecules were set against all-electron ΔSCF in PySCF: Al 2p was, on average over 2 shifts, 0.15 eV (12%) off; N 1s was, on average over 5 shifts, 0.07 eV (2%) off. In r²SCAN, a cell of twice the area moved six shifts in three clean stacks by up to 0.04 eV (4% of a shift of 1 eV), and a 4 × 4 mesh of k-points by up to 0.01. A shift between two layers includes this model's interface dipole. Its error can only be judged from the band offsets, which have the functional's own error too. In our DFT code's HSE06 its barrier for holes from Al₀.₂₅Ga₀.₇₅N into amorphous Si₃N₄, at its (0001) face, is 0.83 eV (19% of the latter layer's calculated gap) under one laboratory's measurement. Over this study's defects the size checks average 0.02, 0.03 and 0.07 eV at charges 0, ±1 and ±2 (about 9, 3 and 6% of the initial-state changes), though far-reaching forms have none. At ±3 and ±4, where few have one, the correction for the defect's images averages 0.4 eV (25%). No higher charge has one, so those are the least sure. ", "notes": ["An unpaired electron splits the lines of the atoms that it lies on, and the values are of the mean."], "conventions": "A shift is positive where the binding energy is higher, and counts from a layer's mean line in the clean stack: Al 2p and N 1s from that of the Al₀.₂₅Ga₀.₇₅N. A mean line is that of the layer's regular inner atoms, with their mean initial state and the mean screening of up to three of them. A shift's initial-state part is that of the core's Kohn–Sham level in the ground state, and its final-state part is the rest, which comes from how the hole is screened. Each binding energy is calculated as a difference from the same line in a gas, and put on an absolute scale by the measured Al 2p at 79.33 eV in Al(C₅H₇O₂)₃ (as given in Schaaf, Lawrence Berkeley Laboratory preprint LBL-4176, 1975, on an old scale that is probably about 0.2 eV low) and N 1s at 405.56 eV in NH₃ (as given in Huang, J. Chem. Theory Comput., 20, 7990, 2024). A shift uses no measured value. The valence edge of Al₀.₂₅Ga₀.₇₅N is its bulk's, at the layer's middle in the clean stack, in each functional's own bands, and a crystal's includes spin–orbit coupling. Its distance from this cell's last filled level is our DFT code's, with r²SCAN's for PBEsol. A measurement from the Fermi level is higher by that level's height over the edge. An IAO charge is an atom's charge in our DFT code's intrinsic atomic orbitals, in HSE06, without the hole. Atoms keep their numbers in the clean stack. A depth counts from the plane that divides two layers, which an interface's own atoms can lie on either side of. Interface 1 is the metal face, (0001), of Al₀.₂₅Ga₀.₇₅N under Si₃N₄. Interface 2 is the N face, (000-1), of Al₀.₂₅Ga₀.₇₅N under Si₃N₄. Added atoms follow the last. A change is an atom's binding energy with the defect, less its own in the clean stack. Places in Å count from the defect's centre, with z across the layers. A size check is what a cell of twice the area, relaxed again, would add to a line's initial-state part, going by the potential at that atom in our DFT code's HSE06. The values don't include it.", "mean_lines_of_the_clean_stack": [{"line": "Al 2p", "layer": "Al₀.₂₅Ga₀.₇₅N", "inner_atoms": 12, "of_which_a_hole_counts_in_the_mean": 1, "shift_eV": "the zero", "Al 2p binding energy from the valence edge of Al₀.₂₅Ga₀.₇₅N, eV": {"HSE06": 71.43, "r²SCAN": 71.99, "PBEsol": 72.27}, "standard_deviation_of_their_initial_state_shifts_in_PBEsol_eV": 0.06, "slope_of_the_layer's_initial_state_shifts_along_z_in_PBEsol_eV_per_nm": -0.14, "part of the line that is screening by the other layers, in the continuum model, eV": 0.01}, {"line": "N 1s", "layer": "Al₀.₂₅Ga₀.₇₅N", "inner_atoms": 45, "of_which_a_hole_counts_in_the_mean": 1, "shift_eV": "the zero", "N 1s binding energy from the valence edge of Al₀.₂₅Ga₀.₇₅N, eV": {"HSE06": 395.01, "r²SCAN": 395.48, "PBEsol": 395.91}, "standard_deviation_of_their_initial_state_shifts_in_PBEsol_eV": 0.23, "slope_of_the_layer's_initial_state_shifts_along_z_in_PBEsol_eV_per_nm": -0.14, "part of the line that is screening by the other layers, in the continuum model, eV": 0.01}, {"line": "N 1s", "layer": "amorphous Si₃N₄", "inner_atoms": 38, "of_which_a_hole_counts_in_the_mean": 3, "shift_eV": {"HSE06": 0.16, "r²SCAN": 0.19, "PBEsol": 0.14}, "N 1s binding energy from the valence edge of Al₀.₂₅Ga₀.₇₅N, eV": {"HSE06": 395.16, "r²SCAN": 395.67, "PBEsol": 396.05}, "standard_deviation_of_their_initial_state_shifts_in_PBEsol_eV": 0.32, "slope_of_the_layer's_initial_state_shifts_along_z_in_PBEsol_eV_per_nm": 0.28, "part of the line that is screening by the other layers, in the continuum model, eV": -0.02}], "the_same_atoms_in_the_clean_stack": [{"atom": "Al136", "place": "0.7 Å into the Al₀.₂₅Ga₀.₇₅N from interface 1", "bonds_angstrom": {"H159": 1.596, "N129": 1.907, "N121": 1.915, "N122": 1.92}, "iao_charge": 0.92, "Al 2p shift, eV": {"HSE06": -0.28, "r²SCAN": -0.29, "PBEsol": -0.26}, "parts_of_PBEsol's_shift_eV": {"initial_state": -0.23, "final_state": -0.03}}, {"atom": "N129", "place": "1.3 Å into the Al₀.₂₅Ga₀.₇₅N from interface 1", "bonds_angstrom": {"Al145": 1.888, "Al136": 1.907, "Ga150": 1.939, "Ga114": 1.945}, "iao_charge": -0.97, "N 1s shift, eV": {"HSE06": -0.16, "r²SCAN": -0.14, "PBEsol": -0.15}, "parts_of_PBEsol's_shift_eV": {"initial_state": -0.3, "final_state": 0.15}}], "with_the_defect": [{"charge": "+1", "net_spin_moment_mu_B": 0, "Fermi levels at which our DFT code's HSE06 has it lowest of the charges that stayed at the defect, in eV over the valence edge of Al₀.₂₅Ga₀.₇₅N where that layer comes nearest, in a gap of 3.72 eV": [0.0, 3.19], "place": "1.2 Å into the Al₀.₂₅Ga₀.₇₅N from interface 1", "atoms_with_a_hole": [{"atom": "Al136", "which": "0.0 Å from the defect's centre", "place": "1.2 Å into the Al₀.₂₅Ga₀.₇₅N from interface 1", "bonds_angstrom": {"N129": 1.841, "N121": 1.843, "N122": 1.844}, "bond_angles_degrees": [118, 121, 121], "iao_charge": 1.14, "Al 2p shift, eV": {"HSE06": 1.3, "r²SCAN": 1.22, "PBEsol": 1.18}, "parts_of_PBEsol's_shift_eV": {"initial_state": 1.21, "final_state": -0.03}, "change_eV": {"HSE06": 1.58, "r²SCAN": 1.51, "PBEsol": 1.45}, "parts_of_PBEsol's_change_eV": {"initial_state": 1.44, "final_state": 0.01}, "size_check_eV": 0.02}, {"atom": "N129", "which": "1.8 Å from the defect's centre", "place": "1.3 Å into the Al₀.₂₅Ga₀.₇₅N from interface 1", "bonds_angstrom": {"Al136": 1.841, "Al145": 1.901, "Ga150": 1.954, "Ga114": 2.001}, "iao_charge": -0.98, "N 1s shift, eV": {"HSE06": 0.55, "r²SCAN": 0.54, "PBEsol": 0.49}, "parts_of_PBEsol's_shift_eV": {"initial_state": 0.36, "final_state": 0.13}, "change_eV": {"HSE06": 0.71, "r²SCAN": 0.68, "PBEsol": 0.64}, "parts_of_PBEsol's_change_eV": {"initial_state": 0.66, "final_state": -0.02}, "size_check_eV": 0.02}], "near_atoms_angstrom": {"Al136": [0.0, 0.0, 0.0], "N129": [-1.78, -0.45, -0.05], "N121": [1.31, -1.3, -0.03], "N122": [0.45, 1.79, -0.02], "N91": [0.04, -0.04, -2.49], "Al106": [1.38, -1.33, -2.0], "Ga114": [-1.83, -0.52, -2.05], "Ga107": [0.48, 1.85, -2.06], "Al145": [-3.08, 0.85, 0.45], "Ga150": [-2.29, -2.21, 0.64], "Ga137": [3.11, -0.77, 0.58], "Ga148": [-0.9, 3.14, 0.39], "Ga138": [2.25, 2.33, 0.64], "Ga142": [1.0, -3.12, 0.74], "H186": [0.12, 0.83, 3.26], "N135": [-0.86, -3.46, 0.08], "N124": [3.52, 1.02, -0.14]}, "PBEsol's initial-state changes of the near atoms' lines, with no hole, eV": {"Al136 2p": 1.44, "N129 1s": 0.66, "N121 1s": 0.64, "N122 1s": 0.5, "N91 1s": 0.73, "Al106 2p": 0.52, "Ga114 2p": 0.58, "Ga107 2p": 0.5, "Al145 2p": 0.36, "Ga150 2p": 0.37, "Ga137 2p": 0.33, "Ga148 2p": 0.33, "Ga138 2p": 0.31, "Ga142 2p": 0.34, "N135 1s": 0.31, "N124 1s": 0.29}}, {"charge": "0", "net_spin_moment_mu_B": 1, "hirshfeld_spins_in_dft's_HSE06": {"Al136": 0.45}, "Fermi levels at which our DFT code's HSE06 has it lowest of the charges that stayed at the defect, in eV over the valence edge of Al₀.₂₅Ga₀.₇₅N where that layer comes nearest, in a gap of 3.72 eV": [3.2, 3.72], "place": "0.7 Å into the Al₀.₂₅Ga₀.₇₅N from interface 1", "atoms_with_a_hole": [{"atom": "Al136", "which": "0.0 Å from the defect's centre", "place": "0.7 Å into the Al₀.₂₅Ga₀.₇₅N from interface 1", "bonds_angstrom": {"N129": 1.916, "N121": 1.921, "N122": 1.927}, "bond_angles_degrees": [109, 111, 113], "iao_charge": 0.74, "Al 2p shift, eV": {"HSE06": -0.15, "r²SCAN": -0.19, "PBEsol": -0.05}, "parts_of_PBEsol's_shift_eV": {"initial_state": 0.28, "final_state": -0.33}, "change_eV": {"HSE06": 0.14, "r²SCAN": 0.1, "PBEsol": 0.21}, "parts_of_PBEsol's_change_eV": {"initial_state": 0.51, "final_state": -0.3}, "size_check_eV": 0.0}, {"atom": "N129", "which": "1.9 Å from the defect's centre", "place": "1.3 Å into the Al₀.₂₅Ga₀.₇₅N from interface 1", "bonds_angstrom": {"Al145": 1.89, "Al136": 1.916, "Ga150": 1.941, "Ga114": 1.956}, "iao_charge": -0.97, "N 1s shift, eV": {"HSE06": -0.18, "r²SCAN": -0.17, "PBEsol": -0.16}, "parts_of_PBEsol's_shift_eV": {"initial_state": -0.19, "final_state": 0.03}, "change_eV": {"HSE06": -0.03, "r²SCAN": -0.03, "PBEsol": -0.01}, "parts_of_PBEsol's_change_eV": {"initial_state": 0.1, "final_state": -0.11}, "size_check_eV": 0.0}], "near_atoms_angstrom": {"Al136": [0.0, 0.0, 0.0], "N129": [-1.77, -0.42, -0.62], "N121": [1.32, -1.27, -0.58], "N122": [0.45, 1.78, -0.57], "H186": [0.08, 0.92, 2.6], "Al106": [1.35, -1.26, -2.52], "Ga150": [-2.27, -2.16, 0.08], "Ga114": [-1.75, -0.48, -2.57], "N91": [0.05, -0.02, -3.16], "Ga107": [0.47, 1.8, -2.56], "Al145": [-3.06, 0.86, -0.11], "Ga137": [3.11, -0.75, 0.02], "Ga138": [2.23, 2.34, 0.09], "Ga142": [1.01, -3.07, 0.18], "Ga148": [-0.88, 3.15, -0.16], "N135": [-0.85, -3.44, -0.48], "H152": [-0.39, 2.81, 2.18]}, "PBEsol's initial-state changes of the near atoms' lines, with no hole, eV": {"Al136 2p": 0.51, "N129 1s": 0.1, "N121 1s": 0.1, "N122 1s": 0.03, "Al106 2p": 0.04, "Ga150 2p": -0.01, "Ga114 2p": 0.03, "N91 1s": 0.0, "Ga107 2p": -0.01, "Al145 2p": 0.02, "Ga137 2p": 0.04, "Ga138 2p": 0.0, "Ga142 2p": -0.01, "Ga148 2p": 0.0, "N135 1s": -0.03}}], "agreement_of_the_functionals_on_the_changes": {"margin": 0.1, "all methods": {"on_each_atom's_sign": {"agree": 2, "disagree": 0, "too_close_to_tell": 2}, "on_each_pair's_order": {"agree": 6, "disagree": 0}}, "r²SCAN against HSE06": {"on_each_atom's_sign": {"agree": 2, "disagree": 0, "too_close_to_tell": 2}, "on_each_pair's_order": {"agree": 6, "disagree": 0}, "mean_difference": -0.035, "mean_absolute_difference_as_percent_of_the_mean_size": 5.7, "mean_absolute_difference_in_changes_between_atoms_as_percent_of_their_mean_size": 4.1}, "PBEsol against HSE06": {"on_each_atom's_sign": {"agree": 3, "disagree": 0, "too_close_to_tell": 1}, "on_each_pair's_order": {"agree": 6, "disagree": 0}, "mean_difference": -0.0275, "mean_absolute_difference_as_percent_of_the_mean_size": 11.8, "mean_absolute_difference_in_changes_between_atoms_as_percent_of_their_mean_size": 12.8}}, "median minutes for one hole on 32 CPUs, with each functional starting from the last one's orbitals": {"PBEsol": 4.8, "r²SCAN": 5.7, "HSE06": 48.3}, "run_times": ["single points of the ground state in VASP, in PBEsol, then r²SCAN, then HSE06, 3 runs (291 to 292 atoms): 3,645 to 9,837 s each on 32 vCPUs (AMD EPYC).", "single points with a core hole in VASP, in PBEsol, then r²SCAN, then HSE06, 11 runs (291 to 292 atoms): 2,336 to 6,573 s each on 32 vCPUs (AMD EPYC, Intel Xeon).", "single points with a core hole in VASP, in PBEsol, then r²SCAN (291 atoms): 1,157 s on 32 vCPUs (AMD EPYC)."]}